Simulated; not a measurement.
{"material": "A free film of polar orthorhombic (Pca2₁) HfO2 with (001) faces, 6 layers of cations thick, at its crystal's own lattice, with 1 × (O replaced by N on the polarisation's positive face and O replaced by F on its negative one) in the cell", "series": ["A free film of polar orthorhombic (Pca2₁) HfO2 with (001) faces, 6 layers of cations thick, at its crystal's own lattice. What changes is what cancels the polarisation's bound charge.", "A free film of a compound in the phase polar orthorhombic (Pca2₁) with (001) faces, 6 layers of cations thick, at its crystal's own lattice, with 1 × (O replaced by N on the polarisation's positive face and O replaced by F on its negative one) in the cell. What changes is the compound."], "method": "Plane-wave PAW DFT in VASP 6.6.1, with static nuclei and a 600 eV cutoff, on a neutral periodic film of Hf12O22FN with 14 Å of vacuum and a dipole correction. It was cut from the crystal's r²SCAN+rVV10 structure (indexed on a cell of 5.225, 5.015 and 5.038 Å at 90.0°, 90.0° and 90.0°), with a face of 5.015 × 5.225 Å at 90.0°. Energies are on a 2×2 k-mesh that is shifted off Γ. Levels are on a 2×2 one with Γ, which can miss a band's edge, and so are HSE06's energies, as differences from r²SCAN+rVV10's. One-shot HSE06 is HSE06's energy and levels on r²SCAN+rVV10's orbitals, without self-consistency. There is no vibrational energy, substrate or electrode. The learned potential PET-MAD, with an electrostatic term of ours, relaxed 1054 arrangements of a face on 1 cut of the crystal, with the inside held, and then 27 whole films. It also relaxed 1 start made from the forms that like films take at another thickness or strain, in a smaller cell or in a like compound. With steps from PET-MAD, r²SCAN+rVV10 relaxed 5 structures, and this is the lowest that keeps the phase. The others ended +0.04, +0.05, +0.12 and +0.15 eV from it. No larger cell was searched, and no other phase unless this film or a like one fell into it. Every atom was free, with no symmetry. The other functionals' values are single points on that structure and on its crystal's. By our own marks, a film keeps its phase if at most a twentieth of its middle layers' bonds break, as few are new, and as vectors they lie within 0.35 Å of the crystal's on average. A bond that moves by over 1.2 Å counts as broken.", "known_errors": ["We have no measured energy for this sort of ending.", "The crystals' ionisation energies in HSE06, one-shot or self-consistent, against 9 from photoemission on oxides and GaN: 7% off on average (our mark is 10%), and 3 are too large in size; the changes between them are 71% off (mark 50%), and 24 of 27 go the right way. This missed our marks.", "A search with twice the effort, from another seed, found a lower form, by over 0.02 J/m², in 3 of 34 films with an ending or moved ions that keep their phase. The largest gain was 0.09 J/m², or 8% of their mean surface energy.", "The records give the forms so found, but a film with no such start may have missed as much.", "In PBEsol, Quantum ESPRESSO's energies for each area differ from VASP's by 1.1% on average, in 82 of our bare films.", "On average over the 348 of our bare HfO2 films that had both, one-shot HSE06 differs from self-consistent HSE06 by 0.3% in the energy for each area, +0.05 eV (+0.6%) in the ionisation energy and +0.13 eV (+2.5%) in the gap.", "Another code, our DFT code, with its own PAW files, puts the polar, antipolar and tetragonal crystals' r²SCAN+rVV10 energies over the monoclinic's within 2.1 meV per cation of VASP's, and within 3.5%."], "doubts": ["Some of these results are doubtful; see the notes after them."], "thickness_at_the_crystal's_density_nm": 1.51, "r²SCAN+rVV10_phase": "Of the 42 bonds that its middle has as cut, it has broken 0, and it has made 0 new. As vectors they lie 0.08 Å from the crystal's. The coordination there is 6.8. So it keeps its phase.", "energies": {"about": "The film's energy over that of its crystal and the gases, for the area of its two faces, so it's their mean. The cell takes up 1 HF and 1 NH3 and gives off 2 H2O, as free molecules at 0 K.", "surface_energy_J_per_m2": {"r²SCAN+rVV10": 2.664, "r²SCAN": 2.409, "PBEsol": 2.225, "LDA": 2.468, "one-shot HSE06": 2.214, "HSE06": 2.208, "spread_as_percent_of_the_main_value": 17}, "the_compound's_usual_phase": "monoclinic (P2₁/c)", "the_film's_energy_over_that_phase's_crystal_and_the_gases_meV_per_cation": {"r²SCAN+rVV10": 770.9, "r²SCAN": 718.1, "PBEsol": 666.4, "LDA": 721.2, "one-shot HSE06": 675.3, "HSE06": 674.3}, "its_own_crystal's_part_of_that_meV_per_cation": {"r²SCAN+rVV10": 44.8, "r²SCAN": 61.7, "PBEsol": 60.0, "LDA": 48.6, "one-shot HSE06": 71.9, "HSE06": 72.4}, "energy_of_the_change_from_the_bare_film_eV": {"for": "each pair of charges", "r²SCAN+rVV10": 2.53, "r²SCAN": 2.744, "PBEsol": 2.379, "LDA": 2.147, "one-shot HSE06": 2.719, "HSE06": 2.722, "methods_agree_on_the_sign": "yes"}}, "r²SCAN+rVV10_stress": {"about": "The film's stress beyond its crystal's, as the mean of its two faces. It's positive where a face would shrink, and x is along the cell's first axis.", "surface_stress_N_per_m": {"xx": 0.1, "yy": -1.87, "xy": 0.87}}, "r²SCAN+rVV10_polarisation": {"the_crystal's_bound_charge_by_formal_charges": "0.91 e on each face of the cell (56 μC/cm²), positive on the bottom", "opposite_charge_of_the_moved_ions_e": 1, "cations'_mean_shift_against_the_anions_along_x_y_and_the_normal_A": {"in_the_crystal": [0.0, 0.0, -0.287], "in_the_film's_middle": [0.001, -0.003, -0.315]}, "about_that_shift": "The film's is the crystal's, plus the mean change in each middle cation's offset from the centre of the 8 anions that are its nearest in the unstrained crystal.", "that_shift_in_the_middle_along_the_crystal's_as_percent_of_it": 110}, "levels_eV": {"the_top's_vacuum_over_the_bottom's": {"r²SCAN+rVV10": 0.35, "r²SCAN": 0.36, "PBEsol": 0.35, "LDA": 0.36, "HSE06": 0.29}, "about_the_edges": "Against the vacuum beside each face. The film's own edges are its last filled and first empty levels, wherever in the film they lie. The crystal's edges are those of the bulk, placed by the mean potential at the middle layers' cations, so they leave out surface states and confinement.", "the_film's_own_edges": {"r²SCAN+rVV10": {"top": {"ionisation_energy": 7.37, "electron_affinity": 3.58}, "bottom": {"ionisation_energy": 7.04, "electron_affinity": 3.25}, "gap": 3.79}, "one-shot HSE06": {"top": {"ionisation_energy": 7.97, "electron_affinity": 3.17}, "bottom": {"ionisation_energy": 7.64, "electron_affinity": 2.84}, "gap": 4.8}, "HSE06": {"top": {"ionisation_energy": 7.92, "electron_affinity": 3.18}, "bottom": {"ionisation_energy": 7.63, "electron_affinity": 2.89}, "gap": 4.74}}, "the_crystal's_edges": {"r²SCAN+rVV10": {"top": {"ionisation_energy": 7.76, "electron_affinity": 2.75}, "bottom": {"ionisation_energy": 7.42, "electron_affinity": 2.42}, "gap": 5.01}, "one-shot HSE06": {"top": {"ionisation_energy": 8.51, "electron_affinity": 2.24}, "bottom": {"ionisation_energy": 8.18, "electron_affinity": 1.91}, "gap": 6.27}, "HSE06": {"top": {"ionisation_energy": 8.47, "electron_affinity": 2.3}, "bottom": {"ionisation_energy": 8.18, "electron_affinity": 2.01}, "gap": 6.18}}}, "r²SCAN+rVV10_structure": {"about": "Coordinations are Hoppe's effective ones, with their weighted bond lengths. An anion's charge is Bader's, with its hydrogens'. A face's anions are those down to 1.2 Å under its outer layer of cations.", "space_group_within_0.05_A": "P1", "its_cut_leaves_two_like_faces": false, "the_crystal": {"coordination": 6.8, "bond_A": 2.131, "bader_charge_e": 2.66, "anions": ["4 O on 3 cations at 2.10 Å, -1.32 e", "4 O on 4 cations at 2.17 Å, -1.34 e"]}, "layers_of_cations_from_the_top": {"coordination": [5.8, 6.7, 6.8, 6.7, 6.7, 4.8], "bond_A": [2.086, 2.133, 2.132, 2.132, 2.128, 2.043], "bader_charge_e": [2.64, 2.66, 2.66, 2.66, 2.59, 2.49]}, "spacings_between_them_A": [2.492, 2.53, 2.494, 2.543, 2.228], "their_changes_from_the_crystal's_percent": [-1.1, 0.4, -1.0, 0.9, -11.5], "each_face's_anions_and_any_foreign_ones_inside": {"top": ["1 F on 2 cations at 2.13 Å, -0.76 e", "1 O on 2 cations at 1.98 Å, -1.21 e", "2 O on 3 cations at 2.16 Å, -1.35 e"], "bottom": ["2 O on 2 cations at 1.97 Å, -1.25 e", "2 O on 4 cations at 2.20 Å, -1.37 e"], "inside": ["1 N on 4 cations at 2.13 Å, -1.64 e"]}, "cell_A": [[5.015, 0.0, 0.0], [0.0, 5.225, 0.0], [0.0, 0.0, 28.6]], "fractional_positions": {"F": "0.4697 0.2816 0.7561", "O": "0.5074 0.7845 0.7530; 0.9249 0.3727 0.6944; 0.0581 0.8673 0.6910; 0.4526 0.2413 0.6692; 0.5363 0.7444 0.6662; 0.0778 0.6304 0.6025; 0.9211 0.1314 0.6025; 0.4586 0.2663 0.5816; 0.5434 0.7656 0.5806; 0.0805 0.8781 0.5162; 0.9243 0.3763 0.5147; 0.4573 0.2427 0.4934; 0.5449 0.7417 0.4923; 0.0837 0.6294 0.4292; 0.9119 0.1216 0.4289; 0.4464 0.2614 0.4053; 0.5440 0.7646 0.4033; 0.9302 0.3654 0.3481; 0.4492 0.2846 0.3135; 0.5179 0.7787 0.3109; 0.8887 0.1993 0.2587; 0.0768 0.6949 0.2439", "Hf": "0.2921 0.5509 0.7124; 0.7016 0.0226 0.7124; 0.7424 0.4656 0.6264; 0.2630 0.9712 0.6241; 0.2730 0.5368 0.5369; 0.7296 0.0361 0.5367; 0.2616 0.9719 0.4501; 0.7366 0.4652 0.4491; 0.2796 0.5513 0.3623; 0.7053 0.0455 0.3591; 0.8145 0.5379 0.2872; 0.1985 0.9983 0.2784", "N": "0.0251 0.8369 0.3342"}}, "notes_on_the_results": {"doubts": ["The bare film leaves this phase, so the energy of the change from it includes that, and is only rough. "]}, "run_times": ["a crystal's r²SCAN+rVV10 relaxation in VASP, with steps from PET-MAD (12 atoms): 430 s on 8 vCPUs (AMD EPYC).", "a search of the faces with the learned potential PET-MAD, 5 runs (36 atoms): 236 to 879 s each on 16 vCPUs (AMD EPYC, Intel Xeon).", "a film's r²SCAN+rVV10 relaxation in VASP, with steps from PET-MAD, 15 runs (36 atoms): 464 to 2,202 s each on 16 vCPUs (AMD EPYC, Intel Xeon).", "relaxations with the learned potential PET-MAD, 3 runs (36 atoms): 21 to 85 s each on 8 vCPUs (AMD EPYC, Intel Xeon).", "a film's single points in VASP, in r²SCAN+rVV10, r²SCAN, PBEsol and the LDA, with Bader's charges by critic2, 2 runs (36 atoms): 513 to 592 s each on 16 vCPUs (AMD EPYC).", "a film's one-shot HSE06 single point in VASP, after one in r²SCAN+rVV10, 2 runs (36 atoms): 302 to 368 s each on 16 vCPUs (AMD EPYC, Intel Xeon).", "a film's HSE06 single point in VASP, after one in r²SCAN+rVV10, 2 runs (36 atoms): 1,267 to 2,432 s each on 32 vCPUs (AMD EPYC, Intel Xeon).", "a crystal's single points in VASP, in r²SCAN+rVV10, r²SCAN, PBEsol and the LDA, with Bader's charges by critic2, 2 runs (12 atoms): 144 to 257 s each on 8 vCPUs (AMD EPYC).", "a crystal's one-shot HSE06 single point in VASP, after one in r²SCAN+rVV10, 3 runs (12 atoms): 109 to 135 s each on 8 vCPUs (AMD EPYC).", "a crystal's HSE06 single point in VASP, after one in r²SCAN+rVV10 (12 atoms): 427 s on 16 vCPUs (AMD EPYC).", "a crystal's HSE06 single point in VASP, after one in r²SCAN+rVV10, 2 runs (12 atoms): 583 to 599 s each on 32 vCPUs (AMD EPYC).", "a crystal's r²SCAN+rVV10 relaxation in VASP, with steps from PET-MAD (12 atoms): 473 s on 16 vCPUs (AMD EPYC).", "a crystal's single points in VASP, in r²SCAN+rVV10, r²SCAN, PBEsol and the LDA, with Bader's charges by critic2 (12 atoms): 176 s on 16 vCPUs (AMD EPYC).", "a film's relaxation in VASP, with steps from PET-MAD, with no result: 3,354 s on 16 vCPUs (Intel Xeon).", "a molecule's r²SCAN+rVV10 relaxation in VASP, and its single points in the other functionals, 3 runs (2 to 4 atoms): 344 to 496 s each on 16 vCPUs (AMD EPYC, Intel Xeon)."]}